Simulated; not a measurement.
{"formula": "TiCoNi", "space_group": "P-3m1", "property": "Bader charges", "method": {"name": "r²SCAN, with Bader's analysis of the density", "program": "our DFT code", "known_error": "In our tests on over 100 crystals, our DFT code's and VASP's mean charges of an element differed by 0.01 e in the median, and by about 0.3 e at most, in perchlorates, where our DFT code's match a calculation with all the electrons."}, "notes": ["Sites are numbered by element in the order of the structure's list, and are given only where an element's atoms differ by 0.05 e or more.", "A Bader charge is not an oxidation state: in a salt it's usually smaller, and in an alloy it also counts how the atoms share the space.", "Our own script averages the atoms' charges, and gives any maximum of the density on a bond between two like atoms of a non-metal or metalloid to those atoms.", "Electrons between the atoms, as in an electride, count as an atom's unless the density has a maximum there.", "The remaining notes are on the crystal's structure and ground state.", "r²SCAN puts the magnetic metals Cr, Fe and Co too low in energy beside many of their compounds, so one that has been made can seem unstable, most of all where that element is among its competing phases.", "r²SCAN can give a metal moments that are too large, or that the real one lacks, and can choose the wrong order."], "structure": {"cell": {"a": 4.127, "c": 4.971}, "sites": [["Ti", "2d", "1/3", "2/3", 0.2065], ["Co", "2d", "1/3", "2/3", 0.7004], ["Ni", "1a", 0, 0, 0], ["Ni", "1b", 0, 0, 0.5]], "relaxed_in": "r²SCAN", "starting_structure": "a calculated one from the Alexandria database"}, "values": {"mean_charges_e": {"Ti": 1.38, "Co": -0.76, "Ni": -0.62}, "charges_of_unlike_sites_e": {"Ni1": -0.79, "Ni2": -0.44}, "mean_basin_volumes_Å3": {"Ti": 9.2, "Co": 14.0, "Ni": 13.4}}, "ground_state": {"method": "r²SCAN", "program": "our DFT code", "energy_above_hull_meV_per_atom": 138, "magnetic_order": "ferromagnetic"}, "notes_on_the_results": {"notes": ["The remaining notes are on the crystal's structure and ground state.", "The crystal's relaxation began in space group P6_3/mmc with 6 atoms in the primitive cell, and didn't keep that symmetry."]}, "run_times": {"this_property": ["Our DFT code, r²SCAN single point with Bader charges (12 atoms, 720 k-points, spin-polarised): 2.9 min on 16 vCPUs (AMD EPYC)."]}}